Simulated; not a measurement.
{"formula": "ScGeSe3", "space_group": "Cmc2_1", "property": "surface energy and work function", "of": {"face": "(0 1 0)", "termination": "Se, with Se at 0.15 Å and Ge at 1.21 Å beneath it as cut"}, "method": {"name": "r²SCAN+rVV10 on a slab", "program": "dft", "known_error": "In our r²SCAN tests, work functions were 0.2 eV too low on average and up to 0.7 (37 faces of 16 crystals), and five elements' mean surface energies within 21% of measurement; compounds' are untested."}, "notes": ["The surface stress is rough: in our test on one face of a metal, it went from 0.8 to 1.9 N/m with the mesh and the thickness.", "Layers, chains or molecules can stay where the learned potential left them, with forces under the limit, so the outer atoms' moves are unsure.", "The cut breaks no bond between nearest neighbours.", "The slab is bare and stoichiometric. A learned potential (PET-OMat) chose its cut and starting positions, from which r²SCAN+rVV10 relaxed it. A reconstruction may have been missed, and no other thickness was tried."], "values": {"surface_energy_J_per_m2": 0.14, "cleavage_energy_meV_per_A2": 17.8, "work_function_eV": 5.76, "tensile_surface_stress_averaged_over_directions_N_per_m": 0.1, "outer_atoms_move_out_from_slab_middle_A": {"Se": 0.0}}, "structure": {"cell": {"a": 3.769, "b": 18.929, "c": 6.71}, "sites": [["Sc", "4a", 0, 0.1675, 0], ["Ge", "4a", 0, 0.3552, -0.0037], ["Se", "4a", 0, 0.0808, 0.328], ["Se", "4a", 0, 0.252, 0.6777], ["Se", "4a", 0, 0.4113, 0.3296]], "relaxed_in": "r²SCAN+rVV10", "starting_structure": "a calculated one from the Alexandria database", "slab": {"atoms": 20, "thickness_A": 18.9, "surface_cell": {"a": 3.77, "b": 6.71, "gamma": 90.0}}}, "ground_state": {"method": "r²SCAN+rVV10", "program": "dft", "energy_above_hull_meV_per_atom": 99, "magnetic_order": "none"}, "run_times": {"this_property": ["The learned potential PET-OMat, first guess at the structure, which DFT may not use (10 atoms): 7 s on 4 vCPUs (AMD EPYC).", "The learned potential PET-OMat, screening and relaxations of candidate slabs, 2 runs (at most 112 atoms): 2.2 min (1 face) and 5.1 min (15 faces) on 16 vCPUs (AMD EPYC).", "r²SCAN+rVV10 relaxation in a fixed cell, 2 runs (cell with vacuum): 38 s (20 atoms, 60 k-points, 4 steps) and 2.6 min (40 atoms, 20 k-points, 7 steps) on 16 vCPUs (AMD EPYC).", "r²SCAN+rVV10 single point, 4 runs: from 31 s (10 atoms, 945 k-points) to 77 s (40 atoms, 45 k-points, cell with vacuum) on 16 vCPUs (AMD EPYC), summing to 3.3 min.", "Together these used 3.7 vCPU-hours.", "These runs were for 2 cuts of its faces together."]}}